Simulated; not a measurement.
{"formula": "SrAg2GaAl", "space_group": "P4/nmm", "property": "electric field gradients and quadrupole couplings", "method": {"name": "r²SCAN", "program": "dft", "known_error": "In our tests on 74 crystals, 83 quadrupole couplings of various elements lay typically 10% from the measured ones, and within 25% four times in five, though small ones can be far off."}, "notes": ["The gradients are for atoms at rest. Vzz is the tensor's principal value of largest size. A coupling is the size of eQVzz/h, for the isotope's tabulated quadrupole moment Q (Stone, IAEA, INDC(NDS)-0833, 2021). A site's number counts its element's sites in the structure's order."], "caution": "Some of these results are doubtful; see the notes after them.", "structure": {"origin_choice": 2, "cell": {"a": 4.522, "c": 10.77}, "sites": [["Sr", "2c", 0.25, 0.25, 0.2544], ["Ag", "2a", 0.75, 0.25, 0], ["Ag", "2c", 0.25, 0.25, 0.634], ["Ga", "2b", 0.75, 0.25, 0.5], ["Al", "2c", 0.25, 0.25, 0.8776]], "relaxed_in": "r²SCAN", "starting_structure": "a calculated one from the Open Quantum Materials Database"}, "values": {"sites": {"Sr": {"Vzz_1e21_V_per_m2": 1.46, "asymmetry": 0.0, "isotope": "87Sr", "quadrupole_coupling_size_MHz": 10.8, "highest_NQR_line_MHz": 1.79}, "Ag1": {"Vzz_1e21_V_per_m2": 2.69, "asymmetry": 0.0}, "Ag2": {"Vzz_1e21_V_per_m2": -0.55, "asymmetry": 0.0}, "Ga": {"Vzz_1e21_V_per_m2": -4.48, "asymmetry": 0.0, "isotope": "69Ga", "quadrupole_coupling_size_MHz": 18.5, "highest_NQR_line_MHz": 9.27}, "Al": {"Vzz_1e21_V_per_m2": 0.03}}}, "ground_state": {"method": "r²SCAN", "program": "dft", "energy_above_hull_meV_per_atom": 84, "magnetic_order": "none"}, "notes_on_the_results": {"notes": ["At Al, a coarser mesh of k-points changes the gradient by 20%.", "By Löwdin's projections, Al's p orbital along the axis of Vzz holds 0.82 electrons, and the two across it 0.84 each on average. These counts move charge from anions to cations, so they compare only between sites with like neighbours, and to about 0.03 electron. In our tests an imbalance of under 0.2 electron followed the gradient poorly.", "At Sr, Ag1, Ag2 and Ga, a coarser mesh of k-points may change the gradient by up to a quarter, or by 0.04 × 10²¹ V/m² where it is small.", "At Al the asymmetry comes out as 0.00, with Vzz along c (towards a neighbouring Ag), and 27Al's coupling and highest NQR line as 0.096 and 0.029 MHz. Only Vzz is given as a value, and it shows only that the gradient is near zero, since in a metal so small a one may be mostly the k-mesh's noise."]}, "run_times": {"this_property": ["r²SCAN single point with electric field gradients (10 atoms, 1,800 k-points): 25 s on 16 vCPUs (Intel Xeon).", "r²SCAN single point with electric field gradients (10 atoms, 784 k-points): 84 s on 4 vCPUs (Intel Xeon).", "r²SCAN single point (10 atoms, 384 k-points): 11 s on 4 vCPUs (AMD EPYC).", "Together these used 13 vCPU-minutes."]}}